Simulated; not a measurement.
{"formula": "Ir2CuGa2", "space_group": "P4/mbm", "property": "optical response and colour of a metal", "method": {"name": "r²SCAN", "program": "dft", "known_error": "In our tests on 21 metals, its reflectance near 633 nm missed the measured one by 4 percentage points in the median, but by 19 to 28 in copper, TiN and AuAl₂, and in an earlier test by 38 in VN."}, "notes": ["The spectrum is that of independent particles, without local fields or spin–orbit coupling. The free electrons' damping isn't calculated, but taken as 0.1 eV. The transitions between bands are smeared by 0.1 eV, and their lifetimes, which would smooth peaks and dips, are left out.", "A reflectance is a flat surface's at normal incidence, and the colour is that of its mirror reflection in daylight. They and ε are means over polarisations. The film is free-standing and has that mean ε, and the sunlight is AM1.5G. The sphere is far smaller than the wavelength, and a value for a range is a mean over photon energy.", "r²SCAN puts the filled d bands of Cu too high, so any transitions from them begin too low, in a true metal by some tenths of an eV.", "The lowest plasmon is taken as the first energy at which ε₁ rises through zero with an ε₂ under 2, or under 5 if that zero is sharp. The strongest peak of energy loss can lie far higher. Over 8 eV ε₁ often grazes zero, so the plasmon can be many eV wide, and another zero could have counted. Its energy hasn't been tested against measurement."], "values": {"unscreened_plasma_energy_of_free_electrons_eV": 4.46, "least_unscreened_plasma_energy_over_polarisations_eV": 4.18, "polarisation_of_plasmon_and_onset": "none, as they are those of the mean ε", "lowest_plasmon_eV": 19.3, "interband_onset_eV": null, "reflectance_percent": {"450 nm": 46, "550 nm": 59, "633 nm": 57, "650 nm": 57}, "permittivity_at_633_nm": {"ε1": -3.1, "ε2": 20}, "interband_ε2": {"0.5 eV": 50, "0.75 eV": 47, "1 eV": 30, "1.25 eV": 26, "1.5 eV": 25, "2 eV": 19, "3 eV": 8.2, "5 eV": 9.0}, "plasmonic_quality_−ε1/ε2_at_633_nm": 0.16, "colour_CIELAB": {"L*": 81, "a*": -3, "b*": 11, "C*": 11}, "sunlight_absorbed_by_an_opaque_piece_percent": 42, "daylight_through_a_10_nm_film_percent": 28, "width_of_hyperbolic_range_eV": 0.0, "absorption_of_a_small_sphere_in_water_um2_per_um3": {"400 to 700 nm": 18, "700 to 1350 nm": 5.4}, "mean_interband_ε2_from_800_to_2500_nm": 34}, "structure": {"cell": {"a": 7.016, "c": 2.953}, "sites": [["Ir", "4g", 0.148, 0.648, 0], ["Cu", "2a", 0, 0, 0], ["Ga", "4h", 0.3484, 0.8484, 0.5]], "relaxed_in": "r²SCAN", "starting_structure": "a calculated one from the Alexandria database"}, "ground_state": {"method": "r²SCAN", "program": "dft", "energy_above_hull_meV_per_atom": 109, "magnetic_order": "none"}, "notes_on_the_results": {"notes": ["The free electrons' plasma energy is 4.46 eV (4.6 across c and 4.2 along c). The mean ε₁ first rises through zero at 2.83 eV, but with an ε₂ of 9.1 that is too damped to count as a plasmon. The lowest zero that is sharp, or has little loss, is the plasmon at 19.30 eV.", "Up to 8 eV, the mean ε₂ of the transitions between bands has a local peak of 10 at 3.8 eV. It is already over 1 at 0.3 eV, the lowest energy that is looked at, so no onset is given. A clear window, in which it stays under 1 just above the plasmon, is looked for only where the plasmon lies under 5 eV.", "At 633 nm, by axis, ε is −10 + 23i across c and 11 + 12i along c. Depending on the polarisation, it reflects 65% across c and 41% along c, a contrast of 25 points by the unrounded values.", "The absorption of a small sphere of it in water has no strong, clear peak between 0.5 and 5 eV, but rises to 45 μm² per μm³ by 5 eV. The sphere's plasmon needs ε₁ near −3.5 and a small ε₂.", "From 0.86 eV to 3.40 eV, ε₁ is negative for one polarisation and positive for another, and that is the widest of several such stretches. But to count as hyperbolic it has to be larger in size than ε₂ in both, and no such range is 0.05 eV wide. Within that stretch it comes nearest at 2.11 eV, where ε is −11 + 20i across c and 9.4 + 16i along c."]}, "run_times": {"this_property": ["r²SCAN single point with independent-particle optics (10 atoms, 400 k-points, 200-point k-mesh for the optics, 146 bands, k·p interpolation between the k-points): 1.8 min on 4 vCPUs (AMD EPYC)."]}}